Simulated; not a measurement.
{"formula": "Tl2BeF4", "space_group": "Pnma", "property": "Seebeck coefficient against doping and temperature", "of": {"carriers": "holes"}, "method": {"name": "Boltzmann equation at a constant relaxation time, on r²SCAN's bands with spin–orbit coupling", "program": "The DFT code and BoltzTraP2 26.3.1", "known_error": "In our only tests with gaps over 1 eV in r²SCAN, on three oxides and TiCoSb, whose gaps reach 2.2 eV, it fell short of all 14 measured coefficients, typically by a third. Our checks add no k-points between the lines that a note describes, so a value can occasionally be off by several times what they show, above all where many bands cross near an edge, as in a supercell."}, "notes": ["Each mass is that of one parabolic band with as many holes and the same conductivity or Seebeck coefficient.", "The values without an axis are for grains of all orientations side by side.", "While one sign of carrier conducts, the coefficient depends on how the relaxation time changes with energy, and not on its length. The second set of values has scattering in proportion to the density of states, which in doped crystals missed measurements by more, nearly always falling short, and sometimes had the wrong sign.", "Doping only moves the Fermi level in the static crystal's bands, which is crude at 10²¹ per cm³. Phonon drag and polarons are left out, and whether the crystal can be so doped or so heated isn't calculated.", "The remaining notes are on the crystal's structure and ground state.", "Without spin–orbit coupling, the gap in r²SCAN of a halide of Tl or Pb is typically about 10% too narrow.", "With spin–orbit coupling a gap in r²SCAN is usually too narrow, so it needn't be nearer the real one than the gap without."], "caution": "Some of these results are doubtful; see the notes after them.", "structure": {"cell": {"a": 7.705, "b": 5.772, "c": 10.292}, "sites": [["Tl", "4c", 0.0154, 0.25, 0.1895], ["Tl", "4c", 0.3345, 0.25, 0.9085], ["Be", "4c", 0.2576, 0.25, 0.5794], ["F", "4c", 0.2009, 0.25, 0.4335], ["F", "4c", 0.4571, 0.25, 0.5927], ["F", "8d", 0.1789, 0.0295, 0.6429]], "relaxed_in": "r²SCAN", "starting_structure": "a measured one from the Crystallography Open Database"}, "values": {"net_doping_per_cm3": [1e+18, 1e+19, 1e+20, 1e+21], "seebeck_coefficient_microvolt_per_K": {"300 K": [799, 600, 402, 203], "600 K": [838, 640, 441, 241], "900 K": [862, 664, 465, 265]}, "seebeck_coefficient_with_scattering_by_density_of_states_microvolt_per_K": {"300 K": [781, 583, 386, 196], "600 K": [866, 668, 470, 275], "900 K": [910, 711, 513, 316]}, "seebeck_coefficient_by_axis_microvolt_per_K": {"a": {"300 K": [797, 598, 400, 198], "600 K": [832, 633, 434, 234], "900 K": [857, 658, 460, 260]}, "b": {"300 K": [788, 590, 392, 196], "600 K": [854, 656, 458, 261], "900 K": [888, 689, 491, 293]}, "c": {"300 K": [813, 615, 416, 215], "600 K": [824, 626, 427, 223], "900 K": [830, 631, 432, 229]}}, "conductivity_over_relaxation_time_1e18_per_ohm_m_s": {"300 K": [0.0034, 0.034, 0.34, 3.2], "600 K": [0.0026, 0.026, 0.26, 2.5], "900 K": [0.0021, 0.021, 0.21, 2.1]}, "conductivity_over_relaxation_time_by_axis_1e18_per_ohm_m_s": {"a": {"300 K": [0.0032, 0.032, 0.32, 3.1], "600 K": [0.0023, 0.023, 0.23, 2.2], "900 K": [0.0019, 0.019, 0.19, 1.8]}, "b": {"300 K": [0.0038, 0.038, 0.37, 3.5], "600 K": [0.0029, 0.029, 0.29, 2.8], "900 K": [0.0027, 0.027, 0.27, 2.7]}, "c": {"300 K": [0.0032, 0.032, 0.32, 3.2], "600 K": [0.0025, 0.025, 0.25, 2.4], "900 K": [0.0018, 0.018, 0.18, 1.7]}}, "fermi_level_below_the_valence_band_top_eV": {"300 K": [-0.18, -0.13, -0.06, 0.0], "600 K": [-0.42, -0.3, -0.18, -0.05], "900 K": [-0.66, -0.48, -0.3, -0.11]}, "conductivity_mass_in_electron_masses": {"300 K": [8.3, 8.3, 8.3, 8.7], "600 K": [11, 11, 11, 11], "900 K": [13, 13, 13, 14]}, "seebeck_mass_in_electron_masses": {"300 K": [11, 11, 11, 9.9], "600 K": [7.2, 7.2, 7.2, 6.8], "900 K": [5.8, 5.8, 5.8, 5.5]}, "highest_power_factor_over_relaxation_time_1e10_W_per_m_K2_s": {"300 K": 13, "600 K": 14, "900 K": 15}, "doping_at_that_power_factor_per_cm3": {"300 K": 1e+21, "600 K": 1e+21, "900 K": 1e+21}, "seebeck_coefficient_at_that_power_factor_microvolt_per_K": {"300 K": 203, "600 K": 241, "900 K": 265}, "gap_of_these_bands_eV": 4.47}, "ground_state": {"method": "r²SCAN", "program": "dft", "energy_above_hull_meV_per_atom": 0, "magnetic_order": "none"}, "notes_on_the_results": {"notes": ["The holes are so heavy that they may hop rather than move in bands, which the calculation assumes.", "The bands have a gap of 4.47 eV, against a gap of 4.77 eV without spin–orbit coupling.", "Within 0.3 eV of their top, the valence bands have maxima at the zone-boundary point k = (0, 0.5, 0.5) (one valley, shared by 2 bands), at the zone-boundary point k = (0.5, 0, 0) (one valley, 0.04 eV lower), at the zone-boundary point k = (0, 0.5, 0) (one valley, 0.08 eV lower) and at the zone-boundary point k = (0.5, 0.5, 0.5) (one valley, 0.09 eV lower). Here k is in the reciprocal axes of the conventional cell. Valleys with a barrier of under 15 meV between them count as one. Where two bands cross, the interpolation can make the crossing look like a valley.", "The sums count the calculated bands' states within 1.2 eV of the band edges, with BoltzTraP2's limit on the Fermi function's argument (fd._FD_XMAX) set to 60. For the second set, our script finds the mean squared velocity at each energy in bins of 0.005 meV, on up to eight randomly shifted k-meshes.", "BoltzTraP2 interpolated the bands from 383 k-points that symmetry leaves distinct, and misses further points near the edges by about 1 meV. The crystal's lattice planes lie up to 10.3 Å apart, so each k-point near a band edge was put on a line of 12 across the zone, at right angles to those planes. As a check, the sums were repeated with lines of half as many, and with a Fourier series that is smoother from one line to the next, each time with other random shifts. That changes the given tables of Seebeck coefficients and conductivities by 3% or less, with a coefficient's size taken as at least 86 μV/K and at most 500.", "The highest power factor is sought among the dopings of 10¹⁷ to 10²¹ per cm³ that give the coefficient the carriers' own sign, and leave the Fermi level within 0.5 eV of the gap. At 300, 600 and 900 K it is still rising at one of those limits."]}, "run_times": {"this_property": ["r²SCAN+SOC single point with band energies, 3 runs (28 atoms, 24 k-points): from 42 s (bands at 24 k-points) to 1.9 min (bands at 112 k-points) on 16 vCPUs (Intel Xeon), summing to 3.5 min.", "r²SCAN+SOC single point with band energies, 2 runs (28 atoms, 24 k-points): 3.6 min (bands at 127 k-points) and 4.7 min (bands at 126 k-points) on 16 vCPUs (Intel Xeon).", "BoltzTraP2, band interpolation and Boltzmann transport, 3 runs (28 atoms, 16 bands): from 17 s (252 irreducible k-points) to 20 s (383 irreducible k-points) on 4 vCPUs (AMD EPYC), summing to 56 s.", "BoltzTraP2, band interpolation and search for valleys (28 atoms, 16 bands, 136 irreducible k-points): 2 s on 4 vCPUs (AMD EPYC).", "Together these used 3.2 vCPU-hours."]}}